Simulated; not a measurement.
{"formula": "LaInO3", "space_group": "P6_3cm", "property": "barrier to an ion's migration", "of": {"ion": "La", "charge": 3, "mechanism": "vacancy", "path": "the easiest"}, "method": {"name": "HSE06 in a supercell, on paths from nudged elastic bands in the learned potential PET-MAD", "program": "The DFT code, with UPET 0.3.1 and ASE 3.30 for the paths", "known_error": "In our tests on 21 barriers of charged defects in insulators, nearly all of them vacancies, HSE06 missed the measured one by 0.16 eV on average and was too low in 17, where r²SCAN missed by 0.13 eV; none of those had a charge of over 2, for which supercells err more."}, "notes": ["The barrier is the least energy, above the lowest form of one isolated vacancy, at which the hops that were found join into an endless path. The energy to make the vacancy, its binding to other defects, and zero-point motion are left out.", "The supercell has 90 atoms and repeats every 11.4 Å, with the crystal's lattice held. The vacancy is made by removing La³⁺, against a uniform background charge, so no polaron goes with it. A real vacancy may take a lower charge than that. The lattice is r²SCAN's, and HSE06's own could give another barrier. The potential has no notion of charge, so its own energies may be those of another charge.", "The potential's own figures and the size corrections come from structures that the learned potential PET-MAD relaxed and DFT didn't. The potential was trained on r²SCAN, and has no notion of charge.", "Each energy has its own size correction, for the strain between the defect and its periodic copies, which the potential finds in a cell of 270 atoms. By a sum over point charges, the charge's interaction with its copies makes the barrier too high by about 1.7 eV divided by the static permittivity, which wasn't calculated.", "HSE06 samples the supercell's whole zone with one special k-point.", "An element's sites are numbered in the order in which the structure lists them.", "Fixed settings of the search for hops, unless a run says otherwise: BFGS relaxes the defect's forms to 0.015 eV/Å or for 150 steps, whichever comes first. Each hop is first relaxed halfway along, in up to 5 of the roomiest ways past the atoms in between. Only hops that may bear on a barrier, and a few more, get a band, by one of those ways. Another way gets one only if its middle lies below that band's top, so a lower way can be missed. A band starts with 5 to 9 images between its ends, and has springs of 1 eV/Å² and the improved tangent. FIRE moves it to 0.3 eV/Å or for 25 steps, and then, with its top image climbing and looser limits for the others, to 0.04 eV/Å or for 80 steps. A band that passes a resting place is split there. A top image that hasn't settled is then moved on its own, by BFGS. A hop is given up if its ends relax to other places, if over 0.12 eV/Å is left on its top image, or if an atom jumps over 2.2 Å between images. In a larger cell BFGS relaxes each form and saddle to 0.01 eV/Å or for 110 steps, with a saddle kept from moving along its unstable mode, or along its band if none is found. It counts as lost there if its fastest atom's distance to one of its 4 nearest neighbours changes by over 0.3 Å. Any band still running 120 minutes into the search is stopped, and so is any relaxation at 180 minutes.", "Fixed settings of the denser bands in PET-MAD: up to 12 hops that still have no saddle, and may decide the easiest path or the barrier that was asked for, get such bands from two starts, and keep the lower. Those have 7 to 35 images between their ends, whatever number the run has set, and springs of 5 eV/Å². FIRE moves them whole for up to 250 steps, and only then do their top images climb, by BFGS. They are given up 220 minutes into the search, and in this potential the search's other two limits on time are 180 minutes longer than usual.", "Fixed settings of DFT's correction of a hop: it takes up to 10 quasi-Newton steps, which start from the potential's force constants and move no atom over 0.2 Å. They end once the next is predicted to change the energy by under 0.02 eV, or 0.06 after the last that is allowed, and that change is added. A saddle whose first forces reach 0.15 eV/Å (rms) is also tested by a step off it, if any step is left. HSE06 takes its own such steps after the semilocal functional's, from that one's geometry and force constants wherever it has settled the cell.", "The remaining notes are on the crystal's structure and ground state.", "The gap in r²SCAN is typically 20 to 30% too narrow, by our tests."], "caution": "Some of these results are doubtful; see the notes after them.", "structure": {"cell": {"a": 6.61, "c": 12.437}, "sites": [["La", "2a", 0, 0, 0], ["La", "4b", "1/3", "2/3", 0.0302], ["In", "6c", 0.3337, 0, 0.2682], ["O", "2a", 0, 0, 0.2886], ["O", "4b", "1/3", "2/3", 0.2524], ["O", "6c", 0.3136, 0, 0.1012], ["O", "6c", 0.3531, 0, 0.4347]], "relaxed_in": "r²SCAN", "starting_structure": "a calculated one from the Alexandria database"}, "values": {"barrier_eV": 2.6, "path_crosses_the_crystal": "in the ab plane", "hops_calculated_in_DFT": [{"between": "La2 and La1", "length_Å": 3.83, "saddle_above_the_lowest_form_eV": 2.6}, {"between": "La2 and La2", "length_Å": 3.82, "direction": "along ⟨1 −1 0⟩", "saddle_above_the_lowest_form_eV": 2.62}], "energy_above_the_lowest_form_eV": {"La2": 0.0, "La1": 0.14}, "neighbours_of_the_moving_ion": {"at_the_limiting_saddle": "4 O at 2.15 to 2.46 Å, 2 more O at 2.93 Å and 3 In at 3.11 to 3.49 Å", "nearest_other_atom_there": "La at 3.30 Å", "nearest_O_there_had_they_not_moved": "1.66 to 2.69 Å", "nearest_O_when_it_is_on_its_lattice_site": "7 at 2.43 to 2.63 Å"}, "size_correction_in_the_barrier_eV": -0.02, "by_the_learned_potential_alone": {"barrier_eV": 2.55, "energies_along_the_limiting_hop_without_size_correction_eV": [0.0, 0.09, 0.74, 2.27, 2.57, 2.01, 0.34, 0.17, 0.11], "limiting_hop_bows_by_Å": 0.8}}, "ground_state": {"method": "r²SCAN", "program": "dft", "energy_above_hull_meV_per_atom": 25, "magnetic_order": "none"}, "notes_on_the_results": {"notes": ["As the potential relaxes it, without DFT, the vacancy is lowest at La2. It is 0.10 eV higher at La1.", "For comparison, r²SCAN by the DFT code puts the limiting saddle 2.64 eV above the same form of the vacancy, with the same correction for the cell's size, where HSE06 has 2.60.", "On the vacancy as r²SCAN had relaxed it, HSE06 found forces of 0.05 eV/Å (rms), for which the change from relaxing, under 0.02 eV, was only estimated. On the saddle as r²SCAN had relaxed it, HSE06 found forces of 0.06 eV/Å (rms), and took 1 step, which moved atoms by up to 0.08 Å.", "In the supercell the potential has 2.57 eV for the saddle that limits its own easiest path, and on the same structures, with no atom moved, a second potential, PET-OMat, has 2.49 eV.", "The search follows a limited number of forms and hops, and can miss a lower path. Of 4 candidate hops, 2 were followed to a saddle.", "The remaining notes are on the crystal's structure and ground state.", "The crystal lies 25 meV per atom above another structure of this formula, a measured one (COD 2013696) in space group Pnma."]}, "run_times": {"this_property": ["HSE06 single point, 7 runs: from 17 s (30 atoms, 2×2×2 k-mesh) to 1.9 min (89 atoms, 1 k-point, charged cell) on 16 vCPUs, summing to 9.3 min.", "r²SCAN single point, 9 runs: from 6 s (30 atoms, 2×2×2 k-mesh) to 48 s (89 atoms, 1 k-point, charged cell) on 4 vCPUs, summing to 5.6 min.", "The learned potential PET-MAD, relaxations and nudged elastic bands for a vacancy's hops, then single points of the smaller cell in PET-OMat (89 atoms, at least 2 paths, minima and saddles relaxed again with 269 atoms): 7.6 min on 16 vCPUs (AMD EPYC).", "The learned potential PET-MAD, finite-difference Hessian to precondition DFT's steps, 4 runs (89 atoms): 93 s to 2.3 min each on 4 vCPUs (AMD EPYC), summing to 8.5 min.", "Together these used 5.5 vCPU-hours."]}}